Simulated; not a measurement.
{"formula": "Nb4CoRh5", "space_group": "P-1", "property": "electric field gradients and quadrupole couplings", "method": {"name": "r²SCAN", "program": "dft", "known_error": "In our tests on 74 crystals, none a known magnet or with a U, 83 quadrupole couplings lay typically 10% from the measured ones, but small ones can be far off, and in four salts with nearly degenerate d orbitals Fe's Mössbauer splittings were mostly 1.6 to 3 times too large."}, "notes": ["The gradients are for atoms at rest. Vzz is the tensor's principal value of largest size. A coupling is the size of eQVzz/h, for the isotope's tabulated quadrupole moment Q (Stone, IAEA, INDC(NDS)-0833, 2021). A site's number counts its element's sites in the structure's order.", "The gradients are those of the magnetic state, whose order, uneven filling of the orbitals or slight distortion can give a site a gradient or an asymmetry that the structure's symmetry forbids. Where it makes a site's atoms differ, the largest is given. An NQR line leaves out the hyperfine field of that order, which would split it.", "The remaining notes are on the crystal's structure and ground state.", "r²SCAN puts the magnetic metals Cr, Fe and Co too low in energy beside many of their compounds, so one that has been made can seem unstable, most of all where that element is among its competing phases.", "r²SCAN can give a metal moments that are too large, or that the real one lacks, and can choose the wrong order."], "caution": "Some of these results are doubtful; see the notes after them.", "values": {"sites": {"Nb1": {"Vzz_1e21_V_per_m2": -2.55, "asymmetry": 0.39, "Vzz_axis": "at 33° to its shortest bond (to Rh)", "isotope": "93Nb", "quadrupole_coupling_size_MHz": 19.7, "highest_NQR_line_MHz": 3.25}, "Nb2": {"Vzz_1e21_V_per_m2": -1.71, "asymmetry": 0.34, "Vzz_axis": "towards a neighbouring Rh", "isotope": "93Nb", "quadrupole_coupling_size_MHz": 13.3, "highest_NQR_line_MHz": 2.19}, "Co": {"Vzz_1e21_V_per_m2": 2.25, "asymmetry": 0.47, "isotope": "59Co", "quadrupole_coupling_size_MHz": 22.8, "highest_NQR_line_MHz": 4.78}, "Rh1": {"Vzz_1e21_V_per_m2": -3.91, "asymmetry": 0.06}, "Rh2": {"Vzz_1e21_V_per_m2": 3.34, "asymmetry": 0.69}, "Rh3": {"Vzz_1e21_V_per_m2": 2.87, "asymmetry": 0.71}}}, "structure": {"cell": {"a": 4.737, "b": 5.485, "c": 6.297, "alpha": 76.57, "beta": 74.43, "gamma": 75.27}, "sites": [["Nb", "2i", 0.1847, 0.3069, 0.6254], ["Nb", "2i", 0.3712, 0.1156, 0.1912], ["Co", "1a", 0, 0, 0], ["Rh", "1c", 0, 0.5, 0], ["Rh", "2i", 0.2138, 0.8085, 0.6005], ["Rh", "2i", 0.3956, 0.602, 0.2044]], "relaxed_in": "r²SCAN", "starting_structure": "a calculated one from the Alexandria database"}, "ground_state": {"method": "r²SCAN", "program": "dft", "energy_above_hull_meV_per_atom": 52, "magnetic_order": "antiferromagnetic"}, "notes_on_the_results": {"notes": ["By Löwdin's projections, Nb1's d orbitals hold 4.21 electrons, and dxy + dx²−y² − (dxz + dyz)/2 − dz² is +0.04, with z along the axis of Vzz; Nb2's d orbitals hold 4.24 electrons, and dxy + dx²−y² − (dxz + dyz)/2 − dz² is −0.01, with z along the axis of Vzz. These counts move charge from anions to cations, so they compare only between sites with like neighbours, and to about 0.03 electron. A positive imbalance makes Vzz more positive, but uneven p orbitals, which aren't counted, often outweigh it.", "At Co, Rh1, Rh2 and Rh3, a coarser mesh of k-points may change the gradient by up to a quarter, or by 0.04 × 10²¹ V/m² where it is small."]}, "run_times": {"this_property": ["r²SCAN single point with electric field gradients, 2 runs (20 atoms, spin-polarised): 3.8 min (350 k-points) and 10 min (720 k-points) on 16 vCPUs (Intel Xeon).", "r²SCAN single point (20 atoms, 336 k-points, spin-polarised): 3.6 min on 16 vCPUs (Intel Xeon).", "Together these used 4.8 vCPU-hours."]}}